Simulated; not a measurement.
{"formula": "SrYCuSeS2", "space_group": "Cmcm", "property": "band gap under pressure", "method": {"name": "r²SCAN, from cells of slightly less and more volume with the shape and atoms relaxed, at 0 K", "program": "dft", "known_error": "In our tests of r²SCAN on nine mostly stiff crystals without moments, the gap's dE/d ln V was on average 1.0 eV from the measured one and its dE/dP 7 meV per GPa, though a soft crystal's error per GPa can be many times that."}, "notes": ["The remaining notes are on the crystal's structure and ground state.", "r²SCAN puts Cu's and Ag's filled d levels too high, so such a compound's gap is typically 0.6 to 1.1 eV too narrow, and can close."], "caution": "Some of these results are doubtful; see the notes after them.", "structure": {"cell": {"a": 3.974, "b": 13.28, "c": 10.52}, "sites": [["Sr", "4c", 0, 0.2379, 0.25], ["Y", "4a", 0, 0, 0], ["Cu", "4c", 0, 0.5276, 0.25], ["Se", "4c", 0, 0.9156, 0.25], ["S", "8f", 0, 0.3689, 0.5734]], "relaxed_in": "r²SCAN", "starting_structure": "a calculated one from the Open Quantum Materials Database"}, "values": {"gap_slope_with_pressure_meV_per_GPa": 0.2, "gap_slope_with_log_volume_eV": -0.01, "least_direct_gap_slope_with_log_volume_eV": -0.57, "hydrostatic_bulk_modulus_GPa": 51.4}, "ground_state": {"method": "r²SCAN", "program": "dft", "energy_above_hull_meV_per_atom": 16, "band_gap_eV": 1.49, "magnetic_order": "none"}, "notes_on_the_results": {"notes": ["With 2% less and more volume (steps of 0.02 in ln V), and the shape and atoms relaxed, the pressure changes by +1.08 and −0.98 GPa, which is a bulk modulus of 51.4 GPa. Each 1% of volume changes a by 0.21%, b by 0.43% and c by 0.36%.", "The r²SCAN gap changes by −2 meV when squeezed and by −2 meV when stretched, so dE/d ln V is −0.01 eV and dE/dP is 0.2 meV per GPa. The two sides differ, so that slope is rough.", "The least direct gap changes by +10 meV when squeezed and by −12 meV when stretched, so its dE/d ln V is −0.57 eV and its dE/dP is 11.1 meV per GPa.", "In this method a strain lowers the structure's energy, so it is mechanically unstable, and these results are for it with its symmetry kept.", "A slope of under 1 eV in the volume is within the method's error, so even its sign is unsure."]}, "run_times": {"this_property": ["r²SCAN relaxation in a fixed cell, 6 runs (12 atoms, 180 k-points): from 15 s (2 steps) to 18 s (4 steps) on 16 vCPUs (AMD EPYC), summing to 1.7 min.", "r²SCAN single point with band energies, 3 runs (12 atoms, 48 k-points, bands at 31 k-points): 17 to 20 s each on 4 vCPUs (AMD EPYC), summing to 55 s.", "Together these used 30 vCPU-minutes."]}}